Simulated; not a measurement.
{"formula": "LiInTe2", "space_group": "I-42d", "property": "the band gap in LAK, TASK, mTASK or HLE17, semilocal stand-ins for a hybrid", "method": {"name": "a meta-GGA made for gaps, starting from the crystal as relaxed in r²SCAN+rVV10", "program": "VASP 6.6.1", "settings": {"functional": "LAK"}, "run_in": "LAK", "in_general": "Each meta-GGA is self-consistent on the ground state's structure and magnetic order, without spin–orbit coupling. Against measured gaps, our mean signed errors for s–p semiconductors and for insulators over 4.5 eV were: TASK +0.1 and −0.5 eV, mTASK +0.4 and +0.5, LAK −0.2 and −2.4, HLE17 −0.3 and −1.7, and r²SCAN −0.6 and −2.5. All were low for oxides with empty d shells, and TASK averaged −0.7 in oxides and fluorides. VASP gives the levels, and our own scripts find the band edges. Any check in GPAW calls Libxc through a wrapper of our own for LAK and HLE17, and makes some of its PAW files afresh."}, "structure": {"cell": {"a": 6.441, "c": 12.598}, "sites": [["Li", "4a", 0, 0, 0], ["In", "4b", 0, 0, 0.5], ["Te", "8d", 0.2422, 0.25, 0.125]], "relaxed_in": "r²SCAN+rVV10", "starting_structure": "a calculated one from the Materials Project"}, "values": {"band_gap_in_LAK_in_eV": 2.18, "excess_of_the_least_direct_gap_over_the_band_gap_in_LAK_in_eV": 0}, "notes_on_the_results": {"notes": ["Band gap in LAK, by VASP, on the structure that r²SCAN+rVV10 gave: 2.18 eV, direct, at Γ.", "Band gap in r²SCAN+rVV10 itself, by our DFT code in the ground state: 1.93 eV, direct, at Γ."]}, "run_times": {"this_calculation": ["VASP, LAK ground state and band-edge search (8 atoms, 32 k-points): 2.0 min on 16 vCPUs (AMD EPYC)."]}}